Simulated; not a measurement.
{"material": "amorphous SiO₂/largely crystalline HfO₂ with an oxide layer of 75% Ac and 25% Ce", "family": "dipole layers between amorphous silica and largely crystalline hafnia", "design": {"dopant": "Ac", "codopant": "Ce", "share": 25}, "added_cations_1e14_per_cm2": {"Ac": 5.44, "Ce": 1.81}, "method": "Learned potentials made this structure. NEP89 quenched the two films, and PET-MAD relaxed them, and then, with every mass set to 25 u, melted the middle of the stack at 5000 K, held it at 3200 K for 4.5 ps, cooled it to 1400 K in 9 ps and then to 100 K, and relaxed it. r²SCAN at 500 eV (PAW, Γ point, dipole correction) then relaxed it for up to 12 steps, towards 0.12 eV/Å. Atoms tagged 0 stayed where the potentials put them, and those tagged 2 moved as one body. The undoped stacks' and crystalline oxides' values were calculated beforehand in the DFT code, with the same PAW files. A threshold shift is the vacuum step of a blank, which is the same stack with a layer of HfO₂, less this stack's.", "check_against_measurements": "This method missed its check: for six elements, differences between mean shifts were 0.32 V off, where 0.25 was allowed and predicting no change gives 0.44. That supports a large change's direction, and not its size. The other quantities are unchecked. No measured shift was compared for Ac. No measured shift was compared for Ce.", "limits": "There is no silicon channel, gate metal or fixed charge, and the layer was put at the interface by hand. The potentials have no explicit long-range electrostatics. PET-MAD's energies favour large dipoles more than r²SCAN's do, so it probably exaggerates differences between layers. The slab's free faces can set its gap. The melt's height is fixed by an assumed volume for each oxide, which the added thickness mostly repeats.", "note": "This is one small glass. Its step scatters from glass to glass by 0.6 to 1.2 V, depending on the layer, so only the mean of many is a prediction. A state's shares are as the DFT code divides it among the atoms, and another division would give other shares.", "zero_of_the_shifts": "The blank only adds HfO₂ to HfO₂, which should shift nothing, yet its vacuum step lies 0.26 ± 0.05 V from that of the stack with no layer, for an unknown cause. So the zero of these shifts is unsure by about that much, and those from the blank were mostly more negative than the measured ones.", "threshold_shift_of_all_cells_V": {"mean": -0.518, "standard_error": 0.067, "cells": 126, "mean_from_the_stack_with_no_layer": -0.249}, "r2SCAN": {"vacuum_step_hafnia_less_silica_eV": 0.444, "slab_gap_eV": 0.978, "highest_filled_state_shares": {"O": 0.96, "Si": 0.0, "Hf": 0.04, "Ce": 0.0, "Ac": 0.0}, "lowest_empty_state_shares": {"O": 0.03, "Si": 0.0, "Hf": 0.0, "Ce": 0.97, "Ac": 0.0}, "threshold_shift_V": -1.796, "largest_force_left_eV_per_angstrom": 0.26, "dopants": {"Ac": {"effective_coordination_number": 5.56, "oxygen_bond_angstrom": 2.553, "share_of_its_oxygens_on_Si": 0.17, "share_of_its_oxygens_on_Hf": 0.87}, "Ce": {"effective_coordination_number": 4.23, "oxygen_bond_angstrom": 2.197, "share_of_its_oxygens_on_Si": 0.2, "share_of_its_oxygens_on_Hf": 0.6}}, "Si_O_Si_bridges": 46, "oxygens_on_one_Si": 5, "O_O_bonds": 0}, "structure_from_the_learned_potentials": {"cell_angstrom": [10.5, 10.5, 30.0], "elements": "O O O O Si O O Si O Si O Si O O O O O Si Si O O Si Si Si O Si O O O Si O O O Si Si O O O Si O Si O O Si O Si O O Si O O O O O Si O O O O O O Si O Si Si O O O Si O O Si O O Hf O O O O O Hf O Hf Hf O O O Hf Hf O Hf Hf O O Hf Hf O O O O O O O O O Hf O O Hf Hf O O O O O O O Hf O O O Hf Hf Hf O Hf Hf O O O Hf O O O Hf O O O Hf O Hf O Hf O O Ce Ce O Ac O Ac O O O Ac O O O Ac O O O Ac O Ac", "tags": "111010101100111010101010011111110101000001110000000000011001110011110001112212122212112122222111111122121221212212112121112111222212211221112122111111111111111111111", "positions_angstrom": [[2.465, 7.0, 11.755], [7.834, 8.313, 9.836], [10.315, 2.03, 12.721], [5.884, 2.443, 5.674], [1.045, 1.566, 11.815], [0.564, 1.267, 5.589], [6.914, 2.926, 12.399], [8.22, 1.629, 8.474], [8.911, 6.035, 9.463], [4.998, 4.999, 10.193], [4.979, 0.571, 7.439], [3.121, 4.092, 7.857], [8.697, 9.266, 12.189], [1.12, 8.854, 10.471], [6.126, 8.857, 11.759], [8.508, 2.124, 5.434], [1.38, 8.464, 13.333], [9.2, 8.319, 6.051], [1.764, 8.071, 9.155], [8.0, 7.351, 5.445], [5.32, 0.369, 10.226], [5.835, 0.018, 8.692], [7.646, 8.362, 11.453], [1.862, 1.843, 8.951], [3.276, 1.653, 5.805], [4.671, 7.775, 9.129], [8.142, 2.122, 10.026], [3.694, 4.86, 9.198], [10.45, 6.134, 11.696], [1.436, 6.021, 10.984], [6.415, 4.227, 10.08], [1.394, 6.499, 9.432], [7.012, 6.582, 7.722], [8.966, 5.866, 11.058], [3.934, 6.487, 6.344], [3.298, 8.482, 9.588], [9.583, 1.3, 7.671], [5.411, 6.386, 5.649], [4.66, 1.943, 6.624], [0.157, 7.94, 5.402], [6.974, 6.236, 6.121], [1.556, 0.11, 12.306], [3.141, 2.31, 9.928], [7.48, 3.297, 10.971], [1.915, 0.639, 7.86], [9.534, 1.0, 6.067], [1.792, 3.168, 7.989], [2.84, 7.321, 5.484], [8.152, 7.243, 8.682], [7.395, 0.229, 8.286], [2.162, 9.77, 5.598], [4.149, 7.168, 7.785], [7.429, 4.682, 5.803], [3.195, 5.057, 6.569], [1.643, 8.293, 5.982], [2.43, 2.412, 12.358], [5.239, 6.616, 10.149], [9.048, 9.944, 5.8], [7.467, 2.858, 7.716], [7.882, 6.764, 11.863], [4.323, 4.251, 11.538], [5.08, 10.092, 11.682], [4.41, 3.12, 7.713], [1.981, 0.748, 6.214], [2.988, 3.386, 11.165], [0.792, 1.627, 10.18], [5.696, 8.906, 8.688], [1.749, 4.434, 11.039], [7.337, 3.072, 6.108], [9.196, 7.953, 7.654], [1.437, 8.235, 7.578], [2.058, 8.736, 11.871], [8.34, 0.309, 15.233], [0.859, 6.052, 19.775], [2.177, 0.481, 24.17], [0.424, 6.88, 24.594], [4.185, 0.104, 20.153], [2.18, 9.728, 22.586], [5.456, 8.609, 18.387], [5.678, 9.735, 22.582], [9.176, 0.482, 24.168], [5.677, 7.208, 22.783], [9.043, 9.411, 20.371], [5.677, 0.485, 24.167], [7.584, 3.328, 20.858], [5.075, 0.623, 12.91], [5.677, 1.958, 22.777], [8.423, 4.608, 16.86], [7.428, 8.322, 23.066], [7.428, 4.44, 24.539], [5.676, 5.735, 24.171], [0.428, 3.068, 23.068], [3.928, 4.439, 24.543], [4.065, 2.07, 14.952], [3.674, 1.878, 19.427], [3.266, 0.526, 13.96], [2.068, 3.315, 18.719], [8.196, 4.973, 14.838], [7.267, 2.831, 16.212], [1.556, 0.917, 15.06], [0.427, 4.438, 24.539], [9.178, 7.203, 22.773], [1.786, 0.947, 19.995], [7.43, 6.882, 24.593], [7.457, 8.1, 20.893], [7.428, 3.072, 23.065], [2.177, 7.201, 22.78], [3.528, 9.668, 15.408], [3.926, 8.32, 23.07], [7.438, 1.839, 19.562], [7.427, 9.69, 24.541], [0.426, 9.687, 24.537], [9.427, 0.88, 20.005], [2.177, 1.951, 22.779], [3.858, 8.265, 20.951], [3.826, 5.506, 19.447], [3.925, 6.88, 24.598], [8.878, 1.555, 16.583], [9.178, 1.954, 22.779], [9.498, 8.208, 18.867], [10.001, 3.167, 15.736], [0.301, 2.124, 19.346], [3.926, 3.071, 23.068], [2.222, 4.652, 20.394], [7.057, 5.429, 18.03], [2.301, 9.534, 20.462], [2.176, 5.731, 24.172], [5.676, 4.486, 22.584], [3.926, 1.631, 24.594], [3.928, 9.689, 24.543], [1.795, 10.208, 16.844], [7.426, 1.632, 24.592], [9.174, 9.731, 22.583], [0.44, 8.793, 20.978], [5.641, 9.117, 20.34], [9.178, 4.48, 22.582], [0.427, 1.629, 24.597], [0.441, 3.475, 20.835], [0.638, 7.24, 18.092], [1.913, 9.006, 18.535], [9.177, 5.734, 24.166], [5.574, 2.022, 18.722], [0.428, 8.317, 23.065], [2.179, 4.48, 22.587], [0.342, 1.094, 17.428], [4.784, 6.244, 17.862], [9.899, 4.136, 13.767], [3.656, 3.18, 20.912], [10.04, 9.979, 13.89], [9.02, 3.112, 18.409], [5.565, 0.231, 16.913], [7.722, 0.628, 17.872], [9.964, 5.768, 17.333], [3.609, 9.356, 12.051], [2.451, 6.964, 14.916], [4.49, 5.26, 15.879], [2.421, 6.548, 17.207], [1.291, 4.857, 14.448], [5.894, 3.663, 14.418], [7.074, 0.065, 20.381], [8.757, 4.295, 11.373], [0.806, 8.578, 16.141], [2.07, 3.179, 16.166], [3.27, 1.042, 17.502], [8.767, 5.406, 20.318]]}, "structure_after_r2SCAN": {"cell_angstrom": [10.5, 10.5, 30.0], "elements": "O O O O Si O O Si O Si O Si O O O O O Si Si O O Si Si Si O Si O O O Si O O O Si Si O O O Si O Si O O Si O Si O O Si O O O O O Si O O O O O O Si O Si Si O O O Si O O Si O O Hf O O O O O Hf O Hf Hf O O O Hf Hf O Hf Hf O O Hf Hf O O O O O O O O O Hf O O Hf Hf O O O O O O O Hf O O O Hf Hf Hf O Hf Hf O O O Hf O O O Hf O O O Hf O Hf O Hf O O Ce Ce O Ac O Ac O O O Ac O O O Ac O O O Ac O Ac", "tags": "111010101100111010101010011111110101000001110000000000011001110011110001112212122212112122222111111122121221212212112121112111222212211221112122111111111111111111111", "positions_angstrom": [[2.414, 6.922, 11.692], [7.702, 8.315, 9.75], [10.148, 1.837, 12.629], [5.884, 2.443, 5.674], [0.937, 1.465, 11.77], [0.564, 1.267, 5.589], [7.01, 2.756, 12.394], [8.22, 1.629, 8.474], [8.882, 6.051, 9.488], [4.918, 4.97, 10.245], [4.979, 0.571, 7.439], [3.121, 4.092, 7.857], [8.726, 9.456, 11.84], [1.061, 8.762, 10.446], [6.127, 8.954, 11.78], [8.508, 2.124, 5.434], [1.67, 8.514, 13.366], [9.2, 8.319, 6.051], [1.722, 8.01, 9.14], [8.0, 7.351, 5.445], [5.34, 0.429, 10.218], [5.835, 0.018, 8.692], [7.617, 8.474, 11.358], [1.862, 1.843, 8.951], [3.276, 1.653, 5.805], [4.642, 7.749, 9.154], [8.17, 2.164, 10.002], [3.67, 4.858, 9.194], [10.416, 6.172, 11.666], [1.362, 5.974, 10.918], [6.321, 4.168, 10.139], [1.335, 6.439, 9.358], [7.012, 6.582, 7.722], [8.921, 5.921, 11.092], [3.934, 6.487, 6.344], [3.243, 8.417, 9.584], [9.583, 1.3, 7.671], [5.411, 6.386, 5.649], [4.66, 1.943, 6.624], [0.157, 7.94, 5.402], [6.974, 6.236, 6.121], [1.488, 0.007, 12.18], [3.128, 2.287, 9.929], [7.451, 3.271, 10.971], [1.915, 0.639, 7.86], [9.534, 1.0, 6.067], [1.792, 3.168, 7.989], [2.84, 7.321, 5.484], [8.152, 7.243, 8.682], [7.395, 0.229, 8.286], [2.162, 9.77, 5.598], [4.149, 7.168, 7.785], [7.429, 4.682, 5.803], [3.195, 5.057, 6.569], [1.643, 8.293, 5.982], [2.245, 2.388, 12.325], [5.197, 6.588, 10.184], [9.048, 9.944, 5.8], [7.467, 2.858, 7.716], [7.895, 6.904, 11.868], [4.199, 4.21, 11.567], [5.045, 10.165, 11.676], [4.41, 3.12, 7.713], [1.981, 0.748, 6.214], [2.861, 3.337, 11.169], [0.748, 1.604, 10.124], [5.612, 8.923, 8.707], [1.655, 4.395, 10.936], [7.337, 3.072, 6.108], [9.196, 7.953, 7.654], [1.437, 8.235, 7.578], [2.091, 8.666, 11.788], [8.104, -0.122, 15.004], [0.376, 5.498, 19.65], [1.62, -0.105, 24.081], [-0.132, 6.294, 24.505], [3.682, -0.528, 19.932], [1.624, 9.142, 22.496], [4.941, 7.863, 18.372], [5.121, 9.149, 22.493], [8.619, -0.103, 24.079], [5.121, 6.622, 22.694], [8.51, 8.835, 20.258], [5.12, -0.101, 24.077], [7.048, 2.711, 20.785], [4.85, 0.651, 12.928], [5.12, 1.372, 22.687], [7.92, 4.1, 16.797], [6.872, 7.736, 22.977], [6.871, 3.854, 24.45], [5.12, 5.149, 24.082], [-0.128, 2.482, 22.979], [3.372, 3.853, 24.453], [3.641, 1.526, 15.047], [3.159, 1.311, 19.365], [2.957, -0.033, 13.987], [1.56, 2.754, 18.649], [7.74, 4.558, 14.793], [6.872, 2.358, 16.086], [1.227, 0.4, 14.98], [-0.13, 3.852, 24.45], [8.621, 6.617, 22.684], [1.273, 0.392, 19.949], [6.874, 6.296, 24.504], [6.941, 7.53, 20.81], [6.871, 2.486, 22.976], [1.62, 6.615, 22.691], [3.254, 9.129, 15.444], [3.369, 7.734, 22.981], [6.947, 1.27, 19.451], [6.871, 9.104, 24.452], [-0.131, 9.101, 24.447], [8.91, 0.308, 19.898], [1.621, 1.365, 22.689], [3.29, 7.693, 20.877], [3.33, 4.903, 19.387], [3.368, 6.295, 24.509], [8.426, 1.047, 16.458], [8.622, 1.368, 22.689], [9.032, 7.717, 18.716], [9.574, 2.688, 15.659], [-0.206, 1.561, 19.255], [3.37, 2.485, 22.978], [1.712, 4.081, 20.319], [6.515, 4.887, 17.92], [1.754, 8.972, 20.387], [1.62, 5.145, 24.082], [5.12, 3.9, 22.495], [3.37, 1.045, 24.505], [3.372, 9.103, 24.454], [1.319, 9.685, 16.81], [6.869, 1.046, 24.502], [8.618, 9.145, 22.494], [-0.101, 8.21, 20.885], [5.107, 8.487, 20.306], [8.621, 3.894, 22.493], [-0.13, 1.043, 24.508], [-0.112, 2.931, 20.732], [0.154, 6.684, 18.008], [1.373, 8.471, 18.45], [8.62, 5.148, 24.076], [5.065, 1.491, 18.675], [-0.129, 7.731, 22.976], [1.623, 3.894, 22.498], [-0.137, 0.558, 17.321], [4.273, 5.647, 17.77], [9.409, 3.701, 13.775], [3.114, 2.603, 20.848], [9.906, 9.592, 13.798], [8.536, 2.596, 18.344], [5.026, -0.454, 17.04], [7.256, 0.117, 17.71], [9.469, 5.257, 17.234], [3.619, 9.315, 11.912], [2.127, 6.497, 14.84], [4.01, 4.775, 15.709], [2.022, 6.054, 17.16], [0.782, 4.46, 14.366], [5.44, 2.992, 14.281], [6.517, -0.544, 20.17], [8.64, 4.361, 11.396], [0.419, 8.069, 15.95], [1.65, 2.685, 16.112], [2.729, 0.526, 17.462], [8.319, 4.749, 20.241]]}, "run_times": ["melt and quench of 2 cells with the learned potential PET-MAD, 64 runs (165 atoms): 2,107 to 7,137 s each on 4 vCPUs (AMD EPYC, Intel Xeon).", "r²SCAN relaxation, 128 runs (165 atoms): 450 to 18,720 s each on 16 vCPUs (AMD EPYC, Intel Xeon).", "HSE06 single point, 4 runs (165 atoms): 809 to 3,202 s each on 16 vCPUs (AMD EPYC, Intel Xeon)."]}